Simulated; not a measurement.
{"step": "SiF3* → SiF2* + F*", "face": "Ir(111)", "about": "Part of a network of reactions for the thermal atomic layer deposition of Ir on itself. The slab was cut from the crystal at rev-vdW-DF2's lattice (a = 3.859 Å), and is 11.1 Å thick, with its lowest 67% of atoms held. In rev-vdW-DF2's tests of this slab with Cl, CO and an adatom, a finer k-mesh than the energies' moved an energy of adsorption by up to 0.02 eV (1.0%), a wider cell (where the site was the same) by 0.05 eV (2.3%), and more held layers by 0.06 eV (2.9%), where the percentages are of those energies' mean size.", "method": "Plane-wave PAW DFT in our DFT code. rev-vdW-DF2 made the structures and vibrations, from starts that learned potentials proposed, and r²SCAN+rVV10, optB88-vdW and RPBE are single points on those structures. optB88-vdW is close kin to rev-vdW-DF2, so their agreement shows little, and RPBE has no dispersion, so it binds large fragments too weakly. A star marks what is adsorbed. Each fragment is alone in its cell on a clean face, where a film that grows is crowded and rough. Energies are electronic, with no zero-point energy unless they say so. The slab is Ir96, with its lowest 64 atoms held, in a cell of 1.03 nm² by 27.5 Å, with a dipole correction. Its k-mesh is 2×2 shifted for structures and 3×3 shifted for energies, which are extrapolated from a Gaussian smearing of 0.2 eV. Each energy had a search for lower electronic states. rev-vdW-DF2's also tested for a magnet, and the other methods have spin only where it found one. Wavenumbers are with the slab held still, so by the reduced mass the stretch of a bond to one of its atoms is too low, by up to about half where that atom is much the lighter. Reactants and products are each at their lowest found, and apart, from runs that aren't among those timed here. Atoms count as bonded within 1.22 times the sum of their covalent radii plus 0.1 Å, and hollows of different stacking aren't told apart.", "search": "The learned potential PET-MAD began 18 scans and 40 guesses with the bonds half made, and refined the lowest, which it also tried at 24 other places. Another learned potential climbed from 32 copies of the lowest tops. DFT tried 4 of the lowest paths, and a lower one may exist. Moves between sites and conformers are taken to be faster than the step. One calculator jumped between all these structures, which is the likely cause of any warning on its trajectory's energy.", "known_errors": ["Against 15 barriers of small molecules on Ru, Rh, Ir and NiAl, derived from measurements (three are those of functionals that match molecular beams, one of them RPBE), the mean absolute error was 0.41 eV (46% of the mean size) in rev-vdW-DF2, 0.50 (55%) in r²SCAN+rVV10, 0.35 (39%) in optB88-vdW and 0.16 (18%) in RPBE. On average rev-vdW-DF2 put the 7 from the gas 0.56 eV (77%) too low, the 5 splittings on the surface 0.29 eV (31%) too low and the 3 recombinations 0.28 eV (22%) too high. In rev-vdW-DF2, 29 differences between them of over 0.2 eV (0.87 on average) were 58% off, and 86% had the right sign. So rev-vdW-DF2 missed our pass mark (0.2 eV and 25%, with differences under 50% off and 85% right in sign). RPBE met it. Trends between faces are barely tested. No measured case had a halogen, a precursor or a large ligand, or was on Mo or a silicide.", "A random 162 steps were searched again on PET-MAD alone, about three times as hard and from another seed. In rev-vdW-DF2 its top was over 0.1 eV lower (about 14% of a typical barrier) in 24, and that much higher in 11. Only 10 of the lower ones were converged saddles that lead to the products, and those were at most 0.5 eV lower.", "As a test of the program alone, VASP made r²SCAN+rVV10 single points on the same structures for 1099 steps of smaller fragments without spin. Its barriers differed from our DFT code's by a mean 0.004 eV (0.6% of their mean size), and by at most 0.03."], "outcome": "The top is a saddle that was converged on DFT's forces, with a negative curvature along its mode. DFT relaxations from its two sides gave the structures before and after it. Those could stop at 0.05 eV/Å, so either may be a shelf and no true minimum.", "top_above_the_reactants_eV": {"rev-vdW-DF2": 1.54, "r²SCAN+rVV10": 1.61, "optB88-vdW": 1.61, "RPBE": 1.69, "range": "0.15 eV, 9% of their mean size (0.07 eV without RPBE)"}, "reaction_energy_eV": {"rev-vdW-DF2": 1.13, "r²SCAN+rVV10": 1.14, "optB88-vdW": 1.2, "RPBE": 1.2, "range": "0.07 eV, 6% of their mean size (0.07 eV without RPBE)", "signs": "agree"}, "rates": {"about": "By transition-state theory, at kT/h over the highest in free energy of the top and the two sides, with no tunnelling, diffusion or count of equivalent paths. Where two fragments meet, a constant is per site, and is to be multiplied by both coverages. The adsorbate's atoms vibrate harmonically on a rigid slab, with imaginary modes and those under 50 cm⁻¹ raised to that, which understates the entropy of what is loosely bound.", "°C": [200, 300, 400], "forward": {"rev-vdW-DF2_zero_point_change_to_the_top_eV": -0.05, "rev-vdW-DF2_prefactor_over_the_top_at_300_°C_per_s": "6.0e+12", "log10_rate_constant_per_s": {"rev-vdW-DF2": [-3.1, -0.3, 1.7], "r²SCAN+rVV10": [-3.9, -0.9, 1.2], "optB88-vdW": [-3.9, -0.9, 1.2], "RPBE": [-4.7, -1.6, 0.6], "range": [1.6, 1.3, 1.1], "range_without_RPBE": [0.8, 0.6, 0.5]}}, "backward": {"rev-vdW-DF2_zero_point_change_to_the_top_eV": -0.02, "rev-vdW-DF2_prefactor_over_the_top_at_300_°C_per_s": "5.8e+12", "log10_rate_constant_per_s": {"rev-vdW-DF2": [8.6, 9.3, 9.9], "r²SCAN+rVV10": [8.0, 8.8, 9.4], "optB88-vdW": [8.6, 9.3, 9.9], "RPBE": [7.8, 8.7, 9.3], "range": [0.8, 0.6, 0.6], "range_without_RPBE": [0.6, 0.5, 0.5]}}}, "in_rev-vdW-DF2": {"apart": {"SiF3*": "Si to 1 Ir", "F*": "F to 1 Ir", "SiF2*": "Si to 2 Ir"}, "along_the_path": {"before": {"eV_against_the_top_on_the_structures_mesh": -1.53, "parting_Si2–F4_Å": 1.6, "bonded": "Si to 1 Ir"}, "top": {"eV_against_the_top_on_the_structures_mesh": 0.0, "parting_Si2–F4_Å": 2.42, "bonded": "Si to 3 Ir; F to 1 Ir"}, "after": {"eV_against_the_top_on_the_structures_mesh": -0.37, "parting_Si2–F4_Å": 3.65, "bonded": "Si to 2 Ir; F to 1 Ir"}}, "at_the_top": {"bonds_to_the_slab_Å": {"Si2–Ir(s)": [2.41, 2.51, 2.6], "F4–Ir(s)": [2.07]}, "own_bonds_Å": {"F1–Si2": 1.6, "Si2–F3": 1.61}, "bader_charge_e": -0.01, "bader_charges_e": {"F1": -0.84, "Si2": 2.29, "F3": -0.83, "F4": -0.63}, "work_function_eV": {"clean": 5.75, "with_it": 6.38}, "d_band_centre_of_the_bonded_atoms_when_clean_eV": -2.13, "largest_move_of_a_slab_atom_Å": 0.12, "wavenumbers_cm-1": "192i 54 82 92 112 145 200 212 365 414 824 850", "structure_Å": "F1 0.00 0.00 3.05; Si2 0.40 1.08 1.95; F3 1.01 2.24 2.88; F4 -1.63 2.38 2.06; Ir(s) -0.80 0.32 0.00; Ir(s) 1.97 0.36 0.12; Ir(s) 0.62 2.78 -0.01; Ir(s) -2.13 2.72 0.08"}}, "run_times": ["a search for a fragment's poses with the learned potential PET-MAD (100 atoms): 516 s on 16 vCPUs (Intel Xeon).", "a search for a step's saddles with the learned potential PET-MAD (100 atoms): 1,251 s on 16 vCPUs (Intel Xeon).", "rev-vdW-DF2 search for a saddle and its ends in our DFT code, with the learned potential PET-MAD choosing the steps, 2 runs (100 atoms): 679 to 3,063 s each on 16 vCPUs (AMD EPYC, Intel Xeon).", "rev-vdW-DF2 relaxation of a slab in our DFT code (96 atoms): 58 s on 16 vCPUs (AMD EPYC).", "rev-vdW-DF2 single point on a slab in our DFT code, with a search for lower electronic states, 3 runs (96 to 100 atoms): 30 to 920 s each on 16 vCPUs (AMD EPYC).", "r²SCAN+rVV10 single point on a slab in our DFT code, with a search for lower electronic states, 2 runs (96 to 100 atoms): 206 to 924 s each on 16 vCPUs (AMD EPYC, Intel Xeon).", "optB88-vdW single point on a slab in our DFT code, with a search for lower electronic states, 2 runs (96 to 100 atoms): 52 to 227 s each on 16 vCPUs (AMD EPYC, Intel Xeon).", "RPBE single point on a slab in our DFT code, with a search for lower electronic states, 2 runs (96 to 100 atoms): 39 to 131 s each on 16 vCPUs (AMD EPYC, Intel Xeon).", "searches for saddles and their ends with a learned potential, and not DFT (100 atoms): 18 s on one shared H100.", "rev-vdW-DF2 force constants of an adsorbate by finite differences in our DFT code (100 atoms): 814 s on 16 vCPUs (Intel Xeon)."]}